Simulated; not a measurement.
{"formula": "Ag2TiSnS4", "space_group": "Pmn2_1", "property": "effective masses", "method": {"name": "r²SCAN without spin–orbit coupling or phonons, as the bare bands' conductivity masses, averaged over each edge's carriers at 300 K", "program": "The DFT code and BoltzTraP2 26.3.1", "known_error": "In our tests against HSE06 with spin–orbit coupling, r²SCAN's mean masses were 8% off for the electrons of 12 semiconductors and 13% off for the holes of nine, which were mostly too light."}, "notes": ["A carrier's mass is the harmonic mean over directions.", "The distance to the next band is the least at one k-point, among the states within 0.1 eV of the edge.", "Spin–orbit coupling on its heavy atoms can change the masses markedly.", "Spin–orbit coupling splits a degenerate valence top, and can make the holes' density-of-states mass lighter.", "Coordinates of k are in the reciprocal axes of the conventional cell.", "The remaining notes are on the crystal's structure and ground state.", "r²SCAN puts Cu's and Ag's filled d levels too high, so such a compound's gap is typically 0.6 to 1.1 eV too narrow, and can close."], "values": {"electron_mass_mₑ": 1.4, "electron_masses_by_direction_mₑ": {"along c": 0.97, "along a": 1.0, "along b": 10}, "electron_density_of_states_mass_mₑ": 3.4, "effective_density_of_conduction_states_at_300_K_per_cm3": 1.5e+20, "conduction_bottom_at": "zone-boundary point k = (0.5, 0, 0.5)", "distance_to_the_next_conduction_band_eV": 0.0, "hole_mass_mₑ": 1.4, "hole_masses_by_direction_mₑ": {"along a": 0.64, "along b": 2.1, "along c": 9.0}, "hole_density_of_states_mass_mₑ": 3.9, "effective_density_of_valence_states_at_300_K_per_cm3": 1.9e+20, "valence_top_at": "zone-boundary point k = (0.5, 0.5, 0.5)", "distance_to_the_next_valence_band_eV": 0.0}, "structure": {"cell": {"a": 9.053, "b": 6.612, "c": 6.393}, "sites": [["Ag", "4b", 0.2527, 0.1995, 0], ["Ti", "2a", 0, 0.6622, 0.0112], ["Sn", "2a", 0, 0.2623, 0.4764], ["S", "2a", 0, 0.3382, 0.8866], ["S", "2a", 0, 0.6463, 0.3752], ["S", "4b", 0.2017, 0.8254, 0.8952]], "relaxed_in": "r²SCAN", "starting_structure": "a calculated one from the Alexandria database"}, "ground_state": {"method": "r²SCAN", "program": "dft", "energy_above_hull_meV_per_atom": 68, "magnetic_order": "none"}, "notes_on_the_results": {"notes": ["Two bands meet at the conduction bottom, to within 5 meV.", "Two bands meet at the valence top, to within 5 meV."]}, "run_times": {"this_property": ["r²SCAN single point with band energies, 6 runs (16 atoms, 24 k-points): from 13 s (bands at 36 k-points) to 43 s (bands at 320 k-points) on 16 vCPUs (AMD EPYC), summing to 3.1 min.", "r²SCAN single point with band energies (16 atoms, 24 k-points, bands at 2 k-points): 17 s on 4 vCPUs (AMD EPYC).", "BoltzTraP2, band interpolation and Boltzmann transport (16 atoms, 8 bands, 691 irreducible k-points): 19 s on 4 vCPUs (Intel Xeon).", "Together these used 51 vCPU-minutes."]}}